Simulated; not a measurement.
{"formula": "Ti7Sn3O20", "space_group": "Cmmm", "property": "relaxed structure and formation energy", "method": {"name": "r²SCAN", "program": "dft", "known_error": "On oxides and halides in our tests, it missed measured formation enthalpies by 0.07 eV per atom and volumes by 1% on average. Its competing phases and elements may have used one too. Put on one zero, their energies agreed within 0.13 meV per atom in nine of ten, but about one magnetic run in fifty ended in another state."}, "notes": ["The values with spin–orbit coupling rest on a further run, with no atom moved. All the others leave it out.", "The hull is built from a list of measured and predicted phases of these elements, in the same method. Most of those were relaxed by a learned potential and then loosely by DFT, which in a few left the potential's cell as it was.", "In our tests the cohesive energies of 22 transition metals missed by 0.4 eV per atom on average, and a compound carries its elements' errors in proportion.", "A label such as Ti1 counts that element's sites, in the structure's order.", "The formation energy is relative to ω-Ti (lower in r²SCAN than its usual form), grey Sn and O₂ molecules.", "Our list of phases has no other structure of this formula, so none was compared.", "The relaxed crystal is itself among the listed phases, one from the Materials Project.", "The gap in r²SCAN is typically 20 to 30% too narrow, by our tests."], "caution": "Some of these results are doubtful; see the notes after them.", "values": {"formation_energy_eV_per_atom": -2.852, "energy_above_hull_meV_per_atom": 37, "cohesive_energy_eV_per_atom": 6.16, "band_gap_eV": 2.11, "gap_is_direct": true, "least_direct_gap_eV": 2.11, "density_g_per_cm3": 5.13, "volume_Å3_per_atom": 10.91, "magnetic_order": "none", "formation_energy_with_spin_orbit_eV_per_atom": -2.85, "band_gap_with_spin_orbit_eV": 2.11, "least_direct_gap_with_spin_orbit_eV": 2.11, "dimensions_of_bonding": 3, "is_polar": false, "nearest_neighbours_Å": {"Ti–O": 1.95, "Sn–O": 2.05}, "neighbours": {"Ti1, Ti2, Ti3 and Ti4": "6 O at 1.95 to 2.01 Å [TiO₆ octahedron, angles 78 to 100°]", "Sn1 and Sn2": "6 O at 2.05 to 2.06 Å [SnO₆ octahedron, angles 79 to 100°]", "O1": "3 Ti (2 at 1.95 and 1 at 2.01 Å)", "O2 and O6": "2 Ti at 1.95 to 1.97 Å and 1 Sn at 2.05 Å", "O3, O4 and O5": "2 Ti at 1.95 to 1.98 Å and 1 Sn at 2.05 to 2.06 Å"}, "shortest_distances_of_other_pairs_Å": {"Ti–Ti": 2.94, "Ti–Sn": 3.03}, "lowest_mixture_of_other_formulas": [{"formula": "TiO2", "space_group": "I4_1/amd", "share_of_atoms": 0.7, "formation_energy_eV_per_atom": -3.326, "structure_is_from": "the Materials Project"}, {"formula": "SnO2", "space_group": "P4_2/mnm", "share_of_atoms": 0.3, "formation_energy_eV_per_atom": -1.869, "structure_is_from": "the Materials Project"}], "energy_above_that_mixture_meV_per_atom": 37}, "structure": {"cell": {"a": 6.573, "b": 6.572, "c": 15.153}, "sites": [["Ti", "2a", 0, 0, 0], ["Ti", "4k", 0, 0, 0.4005], ["Ti", "4l", 0, 0.5, 0.0971], ["Ti", "4l", 0, 0.5, 0.2982], ["Sn", "2c", 0.5, 0, 0.5], ["Sn", "4k", 0, 0, 0.2], ["O", "4g", 0.3055, 0, 0], ["O", "4j", 0, 0.1879, 0.5], ["O", "8n", 0, 0.1994, 0.0951], ["O", "8n", 0, 0.2005, 0.3036], ["O", "8o", 0.2998, 0, 0.3956], ["O", "8o", 0.312, 0, 0.1984]], "relaxed_in": "r²SCAN", "before_relaxation": {"source": "a calculated one from the Materials Project", "space_group": "Cmmm", "cell": {"a": 6.657, "b": 6.658, "c": 15.285}, "sites": [["Ti", "2a", 0, 0, 0], ["Ti", "4k", 0, 0, 0.4006], ["Ti", "4l", 0, 0.5, 0.0969], ["Ti", "4l", 0, 0.5, 0.2983], ["Sn", "2c", 0.5, 0, 0.5], ["Sn", "4k", 0, 0, 0.2003], ["O", "4g", 0.3065, 0, 0], ["O", "4j", 0, 0.1869, 0.5], ["O", "8n", 0, 0.1993, 0.0947], ["O", "8n", 0, 0.2007, 0.3043], ["O", "8o", 0.2997, 0, 0.3952], ["O", "8o", 0.3131, 0, 0.1986]]}}, "notes_on_the_results": {"notes": ["A learned potential took the relaxation's first steps, and DFT finished it. Its relaxation looked for no distortion of lower symmetry, except any that an order of spins or orbitals brings. A separate calculation of its harmonic phonons, in the same method, gave an imaginary mode. That may mean that the crystal would distort at 0 K. These values are for the structure as given.", "Through its 6 O, Ti1 shares edges with 2 Sn, and corners with 8 Ti (Ti–O–Ti 131 to 133°). Through their 6 O, Ti2 and Ti4 each share edges with 1 Ti and 1 Sn, and corners with 4 Ti (Ti–O–Ti 134°) and 4 Sn. Through its 6 O, Ti3 shares edges with 2 Ti, and corners with 4 Ti (Ti–O–Ti 131 to 133°) and 4 Sn. Through its 6 O, each Sn shares edges with 2 Ti, and corners with 8 Ti.", "The TiO₂ in the mixture lies 14 meV per atom below its usual form, which is in space group P4_2/mnm (COD 9001681).", "No moments survive from a start with parallel spins.", "The band gap is direct, at Γ."]}, "run_times": {"relaxation_and_ground_state": ["The learned potential PET-MAD, first guess at the structure, which DFT may not use (30 atoms): 14 s on 4 vCPUs (AMD EPYC).", "r²SCAN single point, 2 runs (30 atoms): 12 s (18 k-points) and 31 s (32 k-points, spin-polarised) on 4 vCPUs (AMD EPYC).", "r²SCAN single point (30 atoms, 120 k-points): 13 s on 16 vCPUs (AMD EPYC).", "r²SCAN relaxation (30 atoms, 32 k-points, 5 steps): 8 s on 16 vCPUs (AMD EPYC).", "r²SCAN single point with band energies (30 atoms, 32 k-points, bands at 62 k-points): 11 s on 16 vCPUs (AMD EPYC).", "r²SCAN single point with band energies (30 atoms, 32 k-points, bands at 4 k-points): 20 s on 4 vCPUs (AMD EPYC).", "r²SCAN+SOC single point with band energies (30 atoms, 18 k-points, bands at 8 k-points): 17 s on 16 vCPUs (AMD EPYC).", "Together these used 18 vCPU-minutes."]}}